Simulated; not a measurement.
{"formula": "YbTe", "space_group": "Fm-3m", "property": "the optical frequencies, with the atoms that move in each", "method": {"name": "lattice dynamics at Γ, starting from the crystal as relaxed in optB86b-vdW", "program": "VASP 6.6.1", "run_in": "optB86b-vdW", "as_run": ["VASP calculated the vibrations at Γ from displacements in optB86b-vdW, for the relaxed crystal."], "in_general": "The harmonic frequencies at the zone centre of the primitive cell are calculated in the ground state's own method and magnetic order, for a metal or an insulator. They leave out the longitudinal shift, anharmonicity and the rest of the zone, so they can't show that a crystal is stable. Against 15 or more crystals' measurements, r²SCAN's and HSE06's highest frequency was typically 2 or 3% off, more if soft. Our DFT code gives the force constants, or VASP the forces on displaced atoms, from which our own scripts take them. The scripts impose the crystal's symmetry and the acoustic sum rule, and find the modes."}, "notes": ["VASP calculated the vibrations at Γ from displacements in optB86b-vdW, for the relaxed crystal."], "structure": {"cell": {"a": 6.221}, "sites": [["Yb", "4a", 0, 0, 0], ["Te", "4b", 0.5, 0.5, 0.5]], "relaxed_in": "optB86b-vdW", "starting_structure": "a measured one from the Crystallography Open Database"}, "values": {"lowest_optical_vibration_at_Γ_in_cm⁻¹": 121, "highest_vibration_at_Γ_without_the_longitudinal_shift_in_cm⁻¹": 121}, "notes_on_the_results": {"notes": ["Optical vibrations at Γ in cm⁻¹: 121 (×3). Its kinetic energy is 58% Te and 42% Yb.", "Each element's frequency in cm⁻¹, if one of its atoms moved in every primitive cell, all in step, with the other atoms held, as a root mean square over sites and directions: Yb 79 and Te 92. The root mean square of all the frequencies at Γ, with the three acoustic ones as zero, is 86 cm⁻¹."]}, "run_times": {"this_calculation": ["VASP, optB86b-vdW forces in one displaced cell for Γ phonons, 2 runs (2 atoms, 15×15×15 k-mesh): 1.9 to 2.1 min each on 16 vCPUs (AMD EPYC)."]}}